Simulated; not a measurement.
{"formula": "Ti2GeSi", "space_group": "P2_1/m", "property": "surface energy and work function", "of": {"face": "(0 0 1)", "termination": "Ge, with Ti at 0.91 Å beneath it as cut"}, "method": {"name": "r²SCAN on a slab", "program": "dft", "known_error": "In our r²SCAN tests, work functions were 0.2 eV too low on average and up to 0.7 (37 faces of 16 crystals), and five elements' mean surface energies within 21% of measurement; compounds' are untested."}, "notes": ["The surface stress is rough: in our test on one face of a metal, it went from 0.8 to 1.9 N/m with the mesh and the thickness.", "The cut breaks 32.4 Ti–Ge (2.62 to 2.93 Å), 10.8 Ge–Ge (2.55 Å) and 10.8 Ti–Ti (3.38 Å) bonds per nm², for the two new faces together.", "The slab is bare and stoichiometric. A learned potential (PET-OMat) chose its cut and starting positions, from which r²SCAN relaxed it. A reconstruction may have been missed, and no other thickness was tried."], "structure": {"cell": {"a": 5.04, "b": 3.675, "c": 6.623, "beta": 90.23}, "sites": [["Ti", "2e", 0.126, 0.25, 0.1672], ["Ti", "2e", 0.3637, 0.25, 0.6872], ["Ge", "2e", 0.8379, 0.25, 0.5505], ["Si", "2e", 0.6421, 0.25, 0.043]], "relaxed_in": "r²SCAN", "starting_structure": "an ordered model of a disordered alloy, made by putting other elements into a structure from the Materials Project or the Crystallography Open Database and relaxing it with the learned potential PET-OMat", "slab": {"atoms": 16, "thickness_A": 13.2, "surface_cell": {"a": 3.68, "b": 5.04, "gamma": 90.0}}}, "values": {"surface_energy_J_per_m2": 2.12, "work_function_eV": 4.8, "tensile_surface_stress_averaged_over_directions_N_per_m": 2.6, "outer_atoms_move_out_from_slab_middle_A": {"Ge": -0.01}}, "ground_state": {"method": "r²SCAN", "program": "dft", "energy_above_hull_meV_per_atom": 15, "magnetic_order": "none"}, "run_times": {"this_property": ["The learned potential PET-OMat, first guess at the structure, which DFT may not use (8 atoms): 8 s on 4 vCPUs (AMD EPYC).", "The learned potential PET-OMat, screening and relaxations of candidate slabs, 3 runs (at most 112 atoms): from 24 s (1 face) to 3.0 min (15 faces) on 16 vCPUs, summing to 3.8 min.", "r²SCAN relaxation in a fixed cell, 4 runs (cell with vacuum, 5 steps): from 15 s (16 atoms, 80 k-points) to 49 s (40 atoms, 32 k-points) on 16 vCPUs (AMD EPYC), summing to 1.9 min.", "r²SCAN single point, 7 runs: from 13 s (8 atoms, 1,650 k-points) to 52 s (40 atoms, 66 k-points, cell with vacuum) on 16 vCPUs, summing to 2.7 min.", "Together these used 2.3 vCPU-hours.", "These runs were for 4 cuts of its faces together."]}}